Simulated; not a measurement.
{"formula": "N4I", "space_group": "Pna2_1", "property": "Bader charges", "method": {"name": "r²SCAN+rVV10, with Bader's analysis of the density", "program": "our DFT code", "known_error": "In our tests on over 100 crystals, our DFT code's and VASP's mean charges of an element differed by 0.01 e in the median, and by about 0.3 e at most, in perchlorates, where our DFT code's match a calculation with all the electrons."}, "notes": ["A Bader charge is not an oxidation state: in a salt it's usually smaller, and in an alloy it also counts how the atoms share the space.", "Our own script averages the atoms' charges, and gives any maximum of the density on a bond between two like atoms of a non-metal or metalloid to those atoms.", "Electrons between the atoms, as in an electride, count as an atom's unless the density has a maximum there.", "The values leave out spin–orbit coupling."], "caution": "The crystal's structure or ground state is in some doubt; see the notes after the results.", "structure": {"cell": {"a": 7.967, "b": 11.809, "c": 5.571}, "sites": [["N", "4a", 0.04, 0.0833, -0.0089], ["N", "4a", 0.1028, 0.1289, 0.1364], ["N", "4a", 0.1897, 0.8088, 0.0003], ["N", "4a", 0.2902, 0.263, 0.6686], ["I", "4a", 0.0404, 0.4755, 0.0586]], "relaxed_in": "r²SCAN+rVV10", "starting_structure": "a calculated one from the Alexandria database"}, "values": {"mean_charges_e": {"N": -0.01, "I": 0.04}, "mean_basin_volumes_Å3": {"N": 19.3, "I": 47.4}}, "ground_state": {"method": "r²SCAN+rVV10", "program": "our DFT code", "energy_above_hull_meV_per_atom": 31, "magnetic_order": "none"}, "notes_on_the_results": {"notes": ["The basins leave out 5% of the cell, where the density is under 0.001 electrons per bohr³.", "The remaining notes are on the crystal's structure and ground state.", "The crystal's relaxation moved far from the starting structure.", "The ground state's bands, in r²SCAN+rVV10, touch or overlap only slightly, and that functional can close a real gap."]}, "run_times": {"this_property": ["Our DFT code, r²SCAN+rVV10 single point with Bader charges (20 atoms, 180 k-points, spin-polarised): 1.9 min on 16 vCPUs (Intel Xeon)."]}}